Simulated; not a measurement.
{"formula": "MgRh2Ga", "space_group": "P4/mmm", "property": "relaxed structure and formation energy", "method": {"name": "r²SCAN", "program": "dft", "known_error": "On alloys and other crystals with few anions or none in our tests, it missed measured formation enthalpies by 0.05 eV per atom and volumes by 1.5% on average. Its competing phases and elements may have used any of our builds. Put on one zero, their energies agreed within 0.13 meV per atom in nine of ten, but about one magnetic run in fifty ended in another state."}, "notes": ["A learned potential took the relaxation's first steps, and DFT finished it. No distortion of lower symmetry was looked for, except any that an order of spins or orbitals brings, so the crystal may be unstable against one.", "The hull is built from a list of measured and predicted phases of these elements, in the same method. Most of those were relaxed by a learned potential and then loosely by DFT, which in a few left the potential's cell as it was.", "In our tests the cohesive energies of 22 transition metals missed by 0.4 eV per atom on average, and a compound carries its elements' errors in proportion.", "The states at the Fermi level are averaged over about 0.1 eV.", "The formation energy is relative to hcp Mg, fcc Rh and α-Ga."], "structure": {"cell": {"a": 4.272, "c": 3.042}, "sites": [["Mg", "1a", 0, 0, 0], ["Rh", "2e", 0, 0.5, 0.5], ["Ga", "1c", 0.5, 0.5, 0]], "relaxed_in": "r²SCAN", "before_relaxation": {"source": "a calculated one from the Open Quantum Materials Database", "space_group": "P4/mmm", "cell": {"a": 4.317, "c": 3.071}, "sites": [["Mg", "1a", 0, 0, 0], ["Rh", "2e", 0, 0.5, 0.5], ["Ga", "1c", 0.5, 0.5, 0]]}}, "values": {"formation_energy_eV_per_atom": -0.722, "energy_above_hull_meV_per_atom": 9, "cohesive_energy_eV_per_atom": 4.58, "band_gap_eV": 0.0, "states_at_fermi_level_per_eV_per_atom": 0.29, "unenhanced_sommerfeld_coefficient_mJ_per_K2_per_mol_of_atoms": 0.69, "density_g_per_cm3": 8.97, "volume_Å3_per_atom": 13.88, "magnetic_order": "none", "dimensions_of_bonding": 3, "is_polar": false, "nearest_neighbours_Å": {"Mg–Rh": 2.62, "Rh–Ga": 2.62}, "neighbours": {"Mg": "8 Rh at 2.62 Å, 4 Ga at 3.02 Å and 2 Mg at 3.04 Å", "Rh": "4 Mg at 2.62 Å, 4 Ga at 2.62 Å and 6 Rh (4 at 3.02 and 2 at 3.04 Å)", "Ga": "8 Rh at 2.62 Å, 4 Mg at 3.02 Å and 2 Ga at 3.04 Å"}, "lowest_mixture_of_other_formulas": [{"formula": "Mg2Rh3Ga", "space_group": "P-3m1", "share_of_atoms": 0.5, "formation_energy_eV_per_atom": -0.651, "structure_is_by_analogy": true}, {"formula": "MgRh3Ga2", "space_group": "P-3m1", "share_of_atoms": 0.5, "formation_energy_eV_per_atom": -0.778, "structure_is_by_analogy": true}], "energy_above_that_mixture_meV_per_atom": -7}, "notes_on_the_results": {"notes": ["The crystal lies 9 meV per atom above another structure of this formula, one from the Materials Project in space group Fm-3m. That structure has a formation energy of −0.731 eV per atom and 13.9 Å³ per atom, and is listed with 4 atoms in its primitive cell. On its own mesh of k-points, that structure's gap is zero in r²SCAN.", "No lower state came from starting with parallel spins."]}, "run_times": {"relaxation_and_ground_state": ["The learned potential PET-MAD, first guess at the structure, which DFT may not use (4 atoms): 11 s on 4 vCPUs (Intel Xeon).", "r²SCAN single point, 4 runs (4 atoms): from 5 s (512 k-points, light settings) to 10 s (160 k-points, spin-polarised) on 4 vCPUs (Intel Xeon), summing to 28 s.", "r²SCAN relaxation (4 atoms, 648 k-points, 5 steps): 17 s on 4 vCPUs (Intel Xeon).", "r²SCAN relaxation (4 atoms, 3,630 k-points, 6 steps): 10 s on 16 vCPUs (AMD EPYC).", "r²SCAN single point with band energies (4 atoms, 784 k-points, bands at 354 k-points): 10 s on 4 vCPUs (Intel Xeon).", "Together these used 7.1 vCPU-minutes."]}}